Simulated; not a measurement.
{"formula": "TiNb5Ir2", "space_group": "P-4m2", "property": "relaxed structure and formation energy", "method": {"name": "r²SCAN", "program": "our DFT code", "known_error": "On alloys and other crystals with few anions or none in our tests, it missed measured formation enthalpies by 0.05 eV per atom and volumes by 1.5% on average. Its competing phases and elements may have used any of our builds. Put on one zero, their energies agreed within 0.13 meV per atom in nine of ten, but about one magnetic run in fifty ended in another state."}, "notes": ["A learned potential took the relaxation's first steps, and DFT finished it. No distortion of lower symmetry was looked for, except any that an order of spins or orbitals brings, so the crystal may be unstable against one.", "The values with spin–orbit coupling rest on a further run, with no atom moved. All the others leave it out. In our tests on six compounds, our DFT code and VASP differed by 0.01 eV per atom on average in the coupling's effect on the formation energy.", "The hull is built from a list of measured and predicted phases of these elements, in the same method. Most of those were relaxed by a learned potential and then loosely by DFT, which in a few left the potential's cell as it was.", "In our tests the cohesive energies of 22 transition metals missed by 0.4 eV per atom on average, and a compound carries its elements' errors in proportion.", "The states at the Fermi level are averaged over about 0.1 eV.", "A label such as Nb1 counts that element's sites, in the structure's order.", "The formation energy is relative to ω-Ti (lower in r²SCAN than its usual form), bcc Nb and fcc Ir.", "Our list of phases has no other structure of this formula, so none was compared."], "values": {"formation_energy_eV_per_atom": -0.53, "energy_above_hull_meV_per_atom": 0, "cohesive_energy_eV_per_atom": 6.92, "band_gap_eV": 0.0, "states_at_fermi_level_per_eV_per_atom": 0.54, "unenhanced_sommerfeld_coefficient_mJ_per_K2_per_mol_of_atoms": 1.26, "density_g_per_cm3": 11.08, "volume_Å3_per_atom": 16.8, "magnetic_order": "none", "formation_energy_with_spin_orbit_eV_per_atom": -0.541, "band_gap_with_spin_orbit_eV": 0.0, "states_at_fermi_level_with_spin_orbit_per_eV_per_atom": 0.53, "dimensions_of_bonding": 3, "is_polar": false, "nearest_neighbours_Å": {"Ti–Nb": 2.55, "Nb–Nb": 2.56, "Nb–Ir": 2.84}, "neighbours": {"Ti": "10 Nb (2 at 2.55 and 8 at 3.13 Å, the nearest two 180° apart) and 4 Ir at 2.87 Å", "Nb1": "2 Ti at 2.55 Å (180° apart), 4 Ir at 2.86 Å and 8 Nb at 3.14 Å", "Nb2": "8 Nb (2 at 2.56 to 2.57 and 6 at 3.10 to 3.16 Å), 4 Ir (1 at 2.84 and 3 at 2.87 Å) and 2 Ti at 3.13 Å", "Ir": "10 Nb (2 at 2.84, 2 at 2.86 and 6 at 2.87 Å) and 2 Ti at 2.87 Å [icosahedron]"}, "lowest_mixture_of_other_formulas": [{"formula": "Nb3Ir", "space_group": "Pm-3n", "share_of_atoms": 0.5, "formation_energy_eV_per_atom": -0.487, "structure_is_from": "the Materials Project"}, {"formula": "TiNb2Ir", "space_group": "Ama2", "share_of_atoms": 0.5, "formation_energy_eV_per_atom": -0.559, "structure_is_from": "OQMD"}], "energy_above_that_mixture_meV_per_atom": -6}, "structure": {"cell": {"a": 5.129, "c": 5.108}, "sites": [["Ti", "1a", 0, 0, 0], ["Nb", "1d", 0, 0, 0.5], ["Nb", "4k", 0.2494, 0.5, 0.2464], ["Ir", "2g", 0, 0.5, 0.7494]], "relaxed_in": "r²SCAN", "before_relaxation": {"source": "a calculated one from the Open Quantum Materials Database", "space_group": "P-4m2", "cell": {"a": 5.158, "c": 5.121}, "sites": [["Ti", "1a", 0, 0, 0], ["Nb", "1d", 0, 0, 0.5], ["Nb", "4k", 0.2495, 0.5, 0.2466], ["Ir", "2g", 0, 0.5, 0.7505]]}}, "notes_on_the_results": {"notes": ["The relaxed crystal is itself among the listed phases, one from OQMD.", "No lower state came from starting with parallel spins."]}, "run_times": {"relaxation_and_ground_state": ["The learned potential PET-MAD, first guess at the structure, which DFT may not use (8 atoms): 30 s on 4 vCPUs (AMD EPYC).", "Our DFT code, r²SCAN single point, 5 runs (8 atoms): from 11 s (250 k-points, light settings) to 18 s (250 k-points, spin-polarised, light settings) on 4 vCPUs (AMD EPYC), summing to 76 s.", "Our DFT code, r²SCAN relaxation (8 atoms, 250 k-points, 5 steps): 19 s on 4 vCPUs (AMD EPYC).", "Our DFT code, r²SCAN single point with band energies (8 atoms, 320 k-points, bands at 168 k-points): 21 s on 4 vCPUs (AMD EPYC).", "Our DFT code, r²SCAN single point with density of states (8 atoms, 128 k-points, 1,024-point k-mesh for the density of states): 18 s on 4 vCPUs (AMD EPYC).", "Our DFT code, r²SCAN+SOC single point with density of states (8 atoms, 128 k-points, 1,024-point k-mesh for the density of states): 21 s on 16 vCPUs (AMD EPYC).", "Together these used 17 vCPU-minutes."]}}